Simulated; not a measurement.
{"material": "amorphous SiO₂/largely crystalline HfO₂ with an oxide layer of Ga", "family": "dipole layers between amorphous silica and largely crystalline hafnia", "design": {"dopant": "Ga", "codopant": null, "share": 50}, "added_cations_1e14_per_cm2": {"Ga": 7.26}, "method": "Learned potentials made this structure. NEP89 quenched the two films, and PET-MAD relaxed them, and then, with every mass set to 25 u, melted the middle of the stack at 5000 K, held it at 3200 K for 4.5 ps, cooled it to 1400 K in 9 ps and then to 100 K, and relaxed it. r²SCAN at 500 eV (PAW, Γ point, dipole correction) then relaxed it for up to 12 steps, towards 0.12 eV/Å. Atoms tagged 0 stayed where the potentials put them, and those tagged 2 moved as one body. The undoped stacks' and crystalline oxides' values were calculated beforehand in the DFT code, with the same PAW files. A threshold shift is the vacuum step of a blank, which is the same stack with a layer of HfO₂, less this stack's.", "check_against_measurements": "This method missed its check: for six elements, differences between mean shifts were 0.32 V off, where 0.25 was allowed and predicting no change gives 0.44. That supports a large change's direction, and not its size. The other quantities are unchecked. No measured shift was compared for Ga.", "limits": "There is no silicon channel, gate metal or fixed charge, and the layer was put at the interface by hand. The potentials have no explicit long-range electrostatics. PET-MAD's energies favour large dipoles more than r²SCAN's do, so it probably exaggerates differences between layers. The slab's free faces can set its gap. The melt's height is fixed by an assumed volume for each oxide, which the added thickness mostly repeats.", "note": "This is one small glass. Its step scatters from glass to glass by 0.6 to 1.2 V, depending on the layer, so only the mean of many is a prediction. A state's shares are as the DFT code divides it among the atoms, and another division would give other shares.", "zero_of_the_shifts": "The blank only adds HfO₂ to HfO₂, which should shift nothing, yet its vacuum step lies 0.26 ± 0.05 V from that of the stack with no layer, for an unknown cause. So the zero of these shifts is unsure by about that much, and those from the blank were mostly more negative than the measured ones.", "threshold_shift_of_all_cells_V": {"mean": 0.137, "standard_error": 0.067, "cells": 128, "mean_from_the_stack_with_no_layer": 0.402}, "r2SCAN": {"vacuum_step_hafnia_less_silica_eV": -1.644, "slab_gap_eV": 4.161, "highest_filled_state_shares": {"O": 0.94, "Si": 0.0, "Hf": 0.06, "Ga": 0.0}, "lowest_empty_state_shares": {"O": 0.6, "Si": 0.03, "Hf": 0.08, "Ga": 0.29}, "threshold_shift_V": 0.668, "largest_force_left_eV_per_angstrom": 0.106, "dopants": {"Ga": {"effective_coordination_number": 4.05, "oxygen_bond_angstrom": 1.861, "share_of_its_oxygens_on_Si": 0.43, "share_of_its_oxygens_on_Hf": 0.48}}, "Si_O_Si_bridges": 44, "oxygens_on_one_Si": 9, "O_O_bonds": 0}, "structure_from_the_learned_potentials": {"cell_angstrom": [10.5, 10.5, 29.0], "elements": "O O O O O O Si O Si Si Si O O O O O Si Si Si O O O O O O Si Si Si O O O Si O O O O Si O O O O Si O O O O Si Si O O Si Si O O Si O O O O O Si Si Si Si O O O Si O O O Si O O Hf O O Hf O Hf O O O Hf O Hf O O O O Hf O Hf Hf Hf Hf O O O O O O Hf O O O Hf O Hf O O O O Hf O O Hf Hf O O O Hf O O Hf O Hf O O O Hf Hf O O O Hf Hf O O O O Hf O O O Ga Ga Ga O O O O O O O O O O Ga Ga O Ga Ga Ga", "tags": "10111001101101000101001001100010000101111001000010001111001111100101010121112212222122111221211121121122211112112222121221122112211122122111222111111111111111111111", "positions_angstrom": [[7.983, 2.764, 9.787], [5.072, 6.774, 6.648], [5.173, 6.737, 10.205], [8.108, 4.12, 11.875], [1.956, 8.051, 11.919], [7.881, 7.636, 6.311], [1.552, 8.604, 6.654], [7.522, 7.585, 11.027], [4.105, 5.554, 9.976], [4.148, 9.952, 6.486], [8.021, 0.502, 11.984], [2.845, 5.976, 10.873], [2.979, 3.093, 6.555], [3.616, 2.51, 12.36], [3.766, 5.393, 8.378], [9.77, 1.144, 8.743], [4.413, 2.364, 6.787], [8.364, 8.106, 12.308], [8.202, 1.289, 9.147], [4.685, 4.2, 10.696], [1.189, 4.68, 8.137], [5.832, 3.13, 6.479], [2.152, 0.237, 12.391], [2.469, 7.542, 7.518], [9.342, 5.638, 5.59], [0.782, 4.87, 14.297], [3.543, 0.938, 12.005], [9.357, 4.074, 6.037], [6.7, 7.83, 8.503], [0.802, 9.751, 7.517], [0.745, 6.926, 9.954], [0.252, 5.694, 8.998], [4.373, 0.968, 5.939], [9.897, 6.681, 7.998], [2.63, 5.498, 6.055], [7.336, 5.392, 9.625], [3.447, 0.871, 8.94], [6.856, 1.649, 12.189], [0.74, 9.682, 10.014], [5.82, 3.849, 13.126], [7.801, 2.882, 14.304], [7.42, 2.819, 6.759], [1.883, 1.278, 8.757], [3.547, 7.438, 13.521], [0.444, 3.66, 5.949], [4.423, 2.023, 8.375], [1.805, 4.212, 6.68], [0.62, 0.262, 8.756], [7.729, 9.573, 12.679], [3.784, 10.035, 8.079], [9.432, 7.019, 6.458], [6.34, 7.835, 6.925], [4.59, 0.096, 12.994], [9.845, 4.732, 9.938], [6.736, 6.892, 9.834], [3.629, 5.09, 13.029], [8.34, 2.939, 5.351], [7.462, 1.465, 7.692], [1.244, 5.864, 13.106], [3.903, 0.648, 10.463], [4.404, 3.911, 12.282], [8.331, 4.265, 10.25], [2.659, 6.394, 12.457], [3.541, 6.37, 7.103], [8.438, 3.956, 7.435], [7.942, 0.23, 10.337], [2.795, 9.296, 5.781], [7.23, 3.11, 12.772], [5.598, 9.187, 6.361], [9.877, 8.343, 11.778], [0.24, 7.899, 5.914], [0.685, 8.278, 10.847], [7.724, 3.114, 21.631], [3.264, 10.199, 17.769], [9.9, 1.462, 17.832], [6.49, 4.942, 19.353], [7.724, 10.115, 21.632], [3.886, 1.36, 22.128], [4.508, 2.422, 15.194], [1.22, 6.609, 23.223], [7.768, 1.362, 23.588], [10.252, 6.611, 21.83], [10.251, 3.111, 21.832], [7.406, 3.239, 19.369], [2.515, 4.86, 23.6], [1.221, 3.109, 23.224], [3.538, 8.274, 19.998], [5.637, 0.2, 16.191], [3.397, 1.325, 19.865], [7.768, 4.862, 23.587], [6.475, 3.109, 23.218], [9.435, 6.529, 18.265], [9.138, 4.86, 22.116], [2.563, 3.24, 19.494], [2.392, 6.508, 19.606], [7.503, 10.36, 19.606], [0.074, 1.36, 23.644], [1.569, 5.68, 17.868], [0.87, 2.798, 18.457], [5.328, 1.359, 23.649], [10.42, 5.909, 15.323], [5.909, 9.926, 18.505], [1.221, 10.109, 23.224], [0.074, 4.861, 23.646], [2.474, 6.613, 21.642], [6.345, 2.761, 17.397], [10.336, 4.684, 18.591], [8.846, 1.41, 19.876], [4.98, 1.211, 17.987], [10.25, 10.11, 21.833], [6.662, 7.525, 18.188], [1.135, 4.848, 20.093], [4.999, 10.11, 21.836], [6.474, 6.609, 23.217], [2.515, 1.363, 23.601], [5.327, 8.359, 23.649], [6.736, 8.902, 16.785], [9.138, 1.36, 22.116], [6.214, 1.579, 19.635], [2.473, 3.114, 21.641], [7.725, 6.614, 21.631], [7.702, 6.507, 19.452], [0.876, 8.381, 16.572], [2.516, 8.362, 23.598], [3.887, 8.36, 22.127], [8.9, 3.293, 17.94], [6.45, 3.789, 15.686], [5.328, 4.86, 23.649], [7.767, 8.361, 23.586], [0.552, 10.416, 18.558], [2.308, 9.859, 19.518], [9.926, 8.589, 18.059], [0.073, 8.359, 23.646], [4.999, 3.11, 21.836], [8.925, 4.757, 20.049], [6.475, 10.109, 23.218], [9.138, 8.36, 22.116], [7.62, 5.277, 15.844], [3.552, 2.91, 17.708], [8.518, 10.224, 17.824], [4.999, 6.609, 21.835], [3.886, 4.859, 22.128], [2.473, 10.116, 21.642], [3.676, 4.896, 19.952], [2.995, 9.982, 14.924], [4.492, 6.771, 15.101], [4.546, 0.612, 14.783], [2.861, 9.221, 13.183], [9.331, 1.162, 12.672], [2.019, 4.67, 15.387], [0.086, 3.545, 13.845], [9.995, 1.452, 15.897], [8.315, 7.084, 13.523], [3.154, 7.326, 16.277], [5.831, 7.914, 15.392], [8.628, 8.191, 16.321], [1.098, 8.106, 19.32], [8.698, 8.517, 19.91], [9.613, 2.066, 14.245], [8.614, 6.678, 15.252], [4.792, 5.019, 15.718], [2.597, 9.118, 16.452], [1.438, 6.563, 16.297], [3.45, 3.705, 16.022]]}, "structure_after_r2SCAN": {"cell_angstrom": [10.5, 10.5, 29.0], "elements": "O O O O O O Si O Si Si Si O O O O O Si Si Si O O O O O O Si Si Si O O O Si O O O O Si O O O O Si O O O O Si Si O O Si Si O O Si O O O O O Si Si Si Si O O O Si O O O Si O O Hf O O Hf O Hf O O O Hf O Hf O O O O Hf O Hf Hf Hf Hf O O O O O O Hf O O O Hf O Hf O O O O Hf O O Hf Hf O O O Hf O O Hf O Hf O O O Hf Hf O O O Hf Hf O O O O Hf O O O Ga Ga Ga O O O O O O O O O O Ga Ga O Ga Ga Ga", "tags": "10111001101101000101001001100010000101111001000010001111001111100101010121112212222122111221211121121122211112112222121221122112211122122111222111111111111111111111", "positions_angstrom": [[7.998, 2.763, 9.785], [5.072, 6.774, 6.648], [5.15, 6.741, 10.203], [7.984, 4.134, 11.855], [1.84, 8.066, 11.884], [7.881, 7.636, 6.311], [1.552, 8.604, 6.654], [7.49, 7.602, 10.974], [4.069, 5.575, 9.974], [4.148, 9.952, 6.486], [7.882, 0.525, 11.937], [2.794, 6.035, 10.826], [2.979, 3.093, 6.555], [3.472, 2.518, 12.299], [3.766, 5.393, 8.378], [9.77, 1.144, 8.743], [4.413, 2.364, 6.787], [8.259, 8.151, 12.272], [8.202, 1.289, 9.147], [4.606, 4.212, 10.696], [1.189, 4.68, 8.137], [5.832, 3.13, 6.479], [2.012, 0.262, 12.304], [2.469, 7.542, 7.518], [9.342, 5.638, 5.59], [0.558, 4.931, 14.197], [3.418, 0.944, 11.963], [9.357, 4.074, 6.037], [6.7, 7.83, 8.503], [0.802, 9.751, 7.517], [0.675, 6.935, 9.966], [0.252, 5.694, 8.998], [4.373, 0.968, 5.939], [9.897, 6.681, 7.998], [2.63, 5.498, 6.055], [7.304, 5.38, 9.594], [3.447, 0.871, 8.94], [6.711, 1.674, 12.116], [0.679, 9.688, 10.003], [5.67, 3.858, 13.129], [7.628, 2.884, 14.267], [7.42, 2.819, 6.759], [1.883, 1.278, 8.757], [3.358, 7.438, 13.499], [0.444, 3.66, 5.949], [4.423, 2.023, 8.375], [1.805, 4.212, 6.68], [0.62, 0.262, 8.756], [7.589, 9.601, 12.637], [3.784, 10.035, 8.079], [9.432, 7.019, 6.458], [6.34, 7.835, 6.925], [4.42, 0.097, 12.988], [9.826, 4.732, 9.937], [6.706, 6.877, 9.812], [3.452, 5.082, 12.989], [8.34, 2.939, 5.351], [7.462, 1.465, 7.692], [1.069, 5.87, 12.983], [3.879, 0.629, 10.458], [4.26, 3.915, 12.263], [8.306, 4.271, 10.241], [2.518, 6.407, 12.41], [3.541, 6.37, 7.103], [8.438, 3.956, 7.435], [7.873, 0.225, 10.304], [2.795, 9.296, 5.781], [7.083, 3.124, 12.731], [5.598, 9.187, 6.361], [9.782, 8.397, 11.776], [0.24, 7.899, 5.914], [0.576, 8.296, 10.831], [7.247, 3.17, 21.523], [2.883, 10.28, 17.684], [9.525, 1.514, 17.747], [6.086, 4.994, 19.2], [7.246, 10.172, 21.524], [3.408, 1.417, 22.021], [4.197, 2.482, 15.091], [0.743, 6.666, 23.116], [7.29, 1.419, 23.481], [9.775, 6.668, 21.722], [9.774, 3.168, 21.724], [6.996, 3.29, 19.242], [2.038, 4.916, 23.492], [0.743, 3.166, 23.116], [3.115, 8.328, 19.891], [5.321, 0.268, 16.134], [2.956, 1.38, 19.784], [7.29, 4.918, 23.479], [5.997, 3.165, 23.11], [9.034, 6.58, 18.157], [8.66, 4.917, 22.008], [2.15, 3.298, 19.39], [1.977, 6.568, 19.5], [7.113, 10.411, 19.5], [-0.403, 1.416, 23.536], [1.18, 5.715, 17.773], [0.471, 2.855, 18.366], [4.851, 1.415, 23.542], [10.168, 5.971, 15.188], [5.526, 9.965, 18.421], [0.743, 10.165, 23.116], [-0.404, 4.917, 23.538], [1.997, 6.67, 21.535], [5.982, 2.802, 17.296], [9.927, 4.736, 18.495], [8.43, 1.479, 19.778], [4.608, 1.266, 17.908], [9.773, 10.166, 21.725], [6.28, 7.577, 18.056], [0.705, 4.912, 19.998], [4.521, 10.166, 21.729], [5.997, 6.665, 23.11], [2.038, 1.42, 23.493], [4.85, 8.415, 23.541], [6.408, 8.98, 16.69], [8.66, 1.417, 22.009], [5.801, 1.634, 19.542], [1.995, 3.171, 21.533], [7.248, 6.67, 21.523], [7.292, 6.559, 19.326], [0.564, 8.415, 16.503], [2.038, 8.418, 23.49], [3.41, 8.416, 22.019], [8.51, 3.334, 17.816], [6.193, 3.822, 15.58], [4.85, 4.916, 23.541], [7.289, 8.418, 23.478], [0.154, 10.469, 18.482], [1.896, 9.92, 19.423], [9.555, 8.64, 17.954], [-0.404, 8.415, 23.538], [4.521, 3.166, 21.729], [8.495, 4.802, 19.936], [5.997, 10.165, 23.111], [8.661, 8.416, 22.008], [7.365, 5.303, 15.757], [3.186, 2.96, 17.624], [8.136, 10.284, 17.713], [4.522, 6.665, 21.727], [3.408, 4.916, 22.02], [1.995, 10.172, 21.534], [3.246, 4.956, 19.856], [2.716, 10.006, 14.852], [4.238, 6.803, 15.083], [4.239, 0.672, 14.737], [2.69, 9.241, 13.128], [9.188, 1.192, 12.611], [1.782, 4.765, 15.306], [-0.1, 3.574, 13.782], [9.739, 1.459, 15.828], [8.146, 7.113, 13.46], [2.873, 7.369, 16.244], [5.565, 7.966, 15.285], [8.312, 8.254, 16.227], [0.682, 8.157, 19.235], [8.279, 8.574, 19.802], [9.433, 2.097, 14.18], [8.348, 6.722, 15.193], [4.547, 5.058, 15.674], [2.277, 9.157, 16.378], [1.152, 6.61, 16.207], [3.185, 3.765, 15.949]]}, "run_times": ["melt and quench of 2 cells with the learned potential PET-MAD, 64 runs (164 atoms): 2,658 to 6,344 s each on 4 vCPUs (AMD EPYC, Intel Xeon).", "r²SCAN relaxation, 128 runs (164 atoms): 89 to 1,094 s each on 16 vCPUs (AMD EPYC, Intel Xeon).", "HSE06 single point, 4 runs (164 atoms): 358 to 728 s each on 16 vCPUs (AMD EPYC, Intel Xeon)."]}